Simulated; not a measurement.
{"step": "Mo((CH3)3CN)(N(CH3)2)* → Mo(N(CH3)2)* + (CH3)3CN*", "face": "Mo(110)", "about": "Part of a network of reactions for the thermal atomic layer deposition of Mo on itself. The slab was cut from the crystal at rev-vdW-DF2's lattice (a = 3.149 Å), and is 6.7 Å thick, with its lowest 50% of atoms held. In rev-vdW-DF2's tests of this slab with Cl, CO and an adatom, a finer k-mesh than the energies' moved an energy of adsorption by up to 0.03 eV (1.5%), a wider cell (where the site was the same) by 0.02 eV (0.8%), and more held layers by 0.02 eV (0.9%), where the percentages are of those energies' mean size. ", "method": "Plane-wave PAW DFT in our DFT code. rev-vdW-DF2 made the structures and vibrations, from starts that learned potentials proposed, and r²SCAN+rVV10, optB88-vdW and RPBE are single points on those structures. optB88-vdW is close kin to rev-vdW-DF2, so their agreement shows little, and RPBE has no dispersion, so it binds large fragments too weakly. A star marks what is adsorbed. Each fragment is alone in its cell on a clean face, where a film that grows is crowded and rough. Energies are electronic, with no zero-point energy unless they say so. The slab is Mo64, with its lowest 32 atoms held, in a cell of 1.12 nm² by 25 Å, with a dipole correction. Its k-mesh is 2×2 shifted for structures and 3×3 for energies, which are extrapolated from a Gaussian smearing of 0.2 eV. Each energy had a search for lower electronic states. rev-vdW-DF2's also tested for a magnet, and the other methods have spin only where it found one. Wavenumbers are with the slab held still, so by the reduced mass the stretch of a bond to one of its atoms is too low, by up to about half where that atom is much the lighter. Reactants and products are each at their lowest found, and apart, from runs that aren't among those timed here. Atoms count as bonded within 1.22 times the sum of their covalent radii plus 0.1 Å, and hollows of different stacking aren't told apart.", "search": "The learned potential PET-MAD began 18 scans and 40 guesses with the bonds half made, and refined the lowest, which it also tried at 24 other places. Another learned potential climbed from 32 copies of the lowest tops. DFT tried 2 of the lowest paths, and a lower one may exist. Moves between sites and conformers are taken to be faster than the step. One calculator jumped between all these structures, which is the likely cause of any warning on its trajectory's energy.", "known_errors": ["Against 15 barriers of small molecules on Ru, Rh, Ir and NiAl, derived from measurements (three are those of functionals that match molecular beams, one of them RPBE), the mean absolute error was 0.41 eV (46% of the mean size) in rev-vdW-DF2, 0.50 (55%) in r²SCAN+rVV10, 0.35 (39%) in optB88-vdW and 0.16 (18%) in RPBE. On average rev-vdW-DF2 put the 7 from the gas 0.56 eV (77%) too low, the 5 splittings on the surface 0.29 eV (31%) too low and the 3 recombinations 0.28 eV (22%) too high. In rev-vdW-DF2, 29 differences between them of over 0.2 eV (0.87 on average) were 58% off, and 86% had the right sign. So rev-vdW-DF2 missed our pass mark (0.2 eV and 25%, with differences under 50% off and 85% right in sign). RPBE met it. Trends between faces are barely tested. No measured case had a halogen, a precursor or a large ligand, or was on Mo or a silicide.", "In all 26 whole reactions that were checked against tabulated enthalpies (of metal halides, carbonyls and RuO₄), all four methods put the way from the gaseous precursor to the film too far uphill, by a mean 1.6 to 1.9 eV a molecule (47% to 57% of the mean size). Their spread doesn't show this error, and how it's shared among the steps is unknown.", "A random 162 steps were searched again on PET-MAD alone, about three times as hard and from another seed. In rev-vdW-DF2 its top was over 0.1 eV lower (about 14% of a typical barrier) in 24, and that much higher in 11. Only 10 of the lower ones were converged saddles that lead to the products, and those were at most 0.5 eV lower.", "As a test of the program alone, VASP made r²SCAN+rVV10 single points on the same structures for 1099 steps of smaller fragments without spin. Its barriers differed from our DFT code's by a mean 0.004 eV (0.6% of their mean size), and by at most 0.03."], "top_above_the_reactants_eV": {"r²SCAN+rVV10": 0.24, "optB88-vdW": 0.11, "RPBE": 0.11}, "reaction_energy_eV": {"rev-vdW-DF2": -0.09, "r²SCAN+rVV10": -0.03, "optB88-vdW": -0.13, "RPBE": -0.32, "range": "0.29 eV, 204% of their mean size (0.10 eV without RPBE)", "signs": "too near zero to tell"}, "rates": {"about": "By transition-state theory, at kT/h over the highest in free energy of the top and the two sides, with no tunnelling, diffusion or count of equivalent paths. Where two fragments meet, a constant is per site, and is to be multiplied by both coverages. The adsorbate's atoms vibrate harmonically on a rigid slab, with imaginary modes and those under 50 cm⁻¹ raised to that, which understates the entropy of what is loosely bound.", "°C": [200, 300, 400], "forward": {"rev-vdW-DF2_zero_point_change_to_the_top_eV": 0.0, "rev-vdW-DF2_prefactor_over_the_top_at_300_°C_per_s": "2.8e+13", "log10_rate_constant_per_s": {"rev-vdW-DF2": [11.7, 12.1, 12.4], "r²SCAN+rVV10": [10.7, 11.3, 11.7], "optB88-vdW": [12.1, 12.4, 12.7], "RPBE": [12.2, 12.5, 12.7], "range": [1.5, 1.2, 1.0], "range_without_RPBE": [1.4, 1.1, 1.0]}}, "backward": {"rev-vdW-DF2_zero_point_change_to_the_top_eV": -0.01, "rev-vdW-DF2_prefactor_over_the_top_at_300_°C_per_s": "7.4e+12", "log10_rate_constant_per_s": {"rev-vdW-DF2": [10.3, 10.8, 11.2], "r²SCAN+rVV10": [10.0, 10.6, 11.0], "optB88-vdW": [10.4, 10.9, 11.2], "RPBE": [8.4, 9.2, 9.8], "range": [2.0, 1.7, 1.4], "range_without_RPBE": [0.4, 0.3, 0.2]}}}, "in_rev-vdW-DF2": {"apart": {"Mo((CH3)3CN)(N(CH3)2)*": "Mo to 4 Mo; N to 3 Mo; N to 1 Mo", "Mo(N(CH3)2)*": "Mo to 4 Mo; N to 1 Mo", "(CH3)3CN*": "N to 3 Mo"}, "along_the_path": {"before": {"eV_against_the_top_on_the_structures_mesh": -0.1, "parting_Mo1–C7_Å": 2.63, "bonded": "Mo to 4 Mo; N to 3 Mo; N to 1 Mo"}, "top": {"eV_against_the_top_on_the_structures_mesh": 0.0, "parting_Mo1–C7_Å": 3.75, "bonded": "Mo to 4 Mo; N to 3 Mo; N to 1 Mo"}, "after": {"eV_against_the_top_on_the_structures_mesh": 0.0, "parting_Mo1–C7_Å": 3.75, "bonded": "Mo to 4 Mo; N to 3 Mo; N to 1 Mo"}}, "at_the_top": {"bonds_to_the_slab_Å": {"Mo1–Mo(s)": [2.4, 2.4, 2.65, 3.09], "N15–Mo(s)": [2.09, 2.11, 2.13], "N20–Mo(s)": [2.23]}, "own_bonds_Å": {"C2–C6": 1.53, "C6–C7": 1.53, "C6–C11": 1.53, "C6–N15": 1.5, "Mo1–N20": 2.14, "C16–N20": 1.47, "N20–C21": 1.47}, "bader_charge_e": -1.2, "bader_charges_e": {"Mo1": 0.29, "C2": 0.01, "C6": 0.34, "C7": 0.0, "C11": 0.01, "N15": -1.21, "C16": 0.3, "N20": -1.09, "C21": 0.3}, "work_function_eV": {"clean": 4.84, "with_it": 3.74}, "d_band_centre_of_the_bonded_atoms_when_clean_eV": -0.21, "largest_move_of_a_slab_atom_Å": 0.23, "wavenumbers_cm-1": "1 72 76 80 103 114 142 151 194 204 207 210 222 232 256 261 266 271 283 360 371 409 482 494 507 524 764 883 889 895 906 914 993 1002 1004 1056 1101 1107 1141 1183 1184 1198 1326 1332 1358 1365 1372 1386 1400 1401 1407 1415 1421 1423 1428 1432 1438 2802 2825 2843 2884 2887 2894 2927 2951 2953 2955 2988 2994 2995 3005 3037", "structure_Å": "Mo1 0.00 0.00 1.85; C2 -2.67 4.35 3.37; H3 -2.28 5.29 2.96; H4 -3.70 4.22 3.01; H5 -2.68 4.42 4.47; C6 -1.79 3.18 2.91; C7 -0.36 3.37 3.45; H8 0.08 4.31 3.06; H9 -0.37 3.41 4.55; H10 0.29 2.55 3.12; C11 -2.38 1.89 3.48; H12 -3.38 1.69 3.06; H13 -2.45 1.95 4.58; H14 -1.75 1.01 3.24; N15 -1.76 3.14 1.41; C16 2.86 -0.35 3.05; H17 3.82 -0.90 2.94; H18 2.67 -0.22 4.14; H19 2.98 0.65 2.61; N20 1.76 -1.08 2.41; C21 1.53 -2.32 3.17; H22 2.40 -2.99 3.09; H23 0.64 -2.85 2.80; H24 1.38 -2.10 4.25; Mo(s) -1.16 -1.10 0.05; Mo(s) -2.08 1.51 0.13; Mo(s) 1.68 -1.20 0.19; Mo(s) 0.72 1.40 0.04; Mo(s) -3.07 4.06 0.06; Mo(s) -0.29 3.97 0.11"}}, "run_times": ["a search for a fragment's poses with the learned potential PET-MAD (88 atoms): 287 s on 16 vCPUs (AMD EPYC).", "a search for a step's saddles with the learned potential PET-MAD (88 atoms): 1,193 s on 16 vCPUs (AMD EPYC).", "rev-vdW-DF2 search for a saddle and its ends in our DFT code, with the learned potential PET-MAD choosing the steps (88 atoms): 1,331 s on 16 vCPUs (AMD EPYC).", "rev-vdW-DF2 relaxation of a slab in our DFT code (64 atoms): 29 s on 16 vCPUs (AMD EPYC).", "rev-vdW-DF2 single point on a slab in our DFT code, with a search for lower electronic states, 3 runs (64 to 88 atoms): 20 to 293 s each on 16 vCPUs (AMD EPYC).", "r²SCAN+rVV10 single point on a slab in our DFT code, with a search for lower electronic states, 2 runs (64 to 88 atoms): 142 to 166 s each on 16 vCPUs (AMD EPYC).", "optB88-vdW single point on a slab in our DFT code, with a search for lower electronic states, 2 runs (64 to 88 atoms): 41 to 46 s each on 16 vCPUs (AMD EPYC).", "RPBE single point on a slab in our DFT code, with a search for lower electronic states, 2 runs (64 to 88 atoms): 42 to 45 s each on 16 vCPUs (AMD EPYC).", "searches for saddles and their ends with a learned potential, and not DFT (88 atoms): 21 s on one shared H100.", "rev-vdW-DF2 force constants of an adsorbate by finite differences in our DFT code, 4 runs (88 atoms): 438 to 559 s each on 16 vCPUs (AMD EPYC)."]}